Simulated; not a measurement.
{"formula": "SrCu2GeSe4", "space_group": "Ama2", "property": "lattice thermal conductivity", "of": {"temperature_K": 600}, "method": {"name": "the phonons' Boltzmann equation with three-phonon, four-phonon and isotope scattering, and wave-like tunnelling between branches, on forces from r²SCAN", "program": "The DFT code, phono3py 4.13 and FourPhonon 1.3, with our own scripts for the force constants", "known_error": "In our tests near 300 K, some in PBEsol, crystals that were too anharmonic for this method or had imaginary modes came out at 0.3 to 4 times the measured value."}, "notes": ["The crystal is taken as perfectly ordered, and any mixing of its elements on one kind of site, as in a solid solution, would usually lower the conductivity, and greatly if their masses differ widely.", "An element's sites are numbered in the order in which the structure lists them.", "Wavevectors q are in the reciprocal axes of the conventional cell.", "The remaining notes are on the crystal's structure and ground state.", "r²SCAN puts Cu's and Ag's filled d levels too high, so such a compound's gap is typically 0.6 to 1.1 eV too narrow, and can close."], "caution": "Some of these results are doubtful; see the notes after them.", "values": {"conductivity_W_per_m_K": null}, "structure": {"cell": {"a": 10.763, "b": 10.816, "c": 6.57}, "sites": [["Sr", "4a", 0, 0, 0], ["Cu", "8c", 0.1301, 0.2189, 0.4054], ["Ge", "4b", 0.25, 0.3536, 0.903], ["Se", "4b", 0.25, 0.0522, 0.2451], ["Se", "4b", 0.25, 0.3934, 0.2587], ["Se", "8c", 0.0765, 0.2471, 0.7589]], "relaxed_in": "r²SCAN", "starting_structure": "a calculated one from the Materials Project"}, "ground_state": {"method": "r²SCAN", "program": "dft", "energy_above_hull_meV_per_atom": 12, "magnetic_order": "none"}, "notes_on_the_results": {"notes": ["The conductivity isn't settled, since in displacements as large as thermal motion's at 600 K the cubic forces are 30.2% of the harmonic ones, and we trust force constants of the lattice at rest only up to 30%. The fitted force constants give no imaginary phonon.", "Its phonons' widths are on average 10.2% of their frequencies, where we trust this perturbation theory only up to 8%. The solution itself came to 0.74 W/(m K), as a mean over directions. That and the figures below may be far off, and count as no values. In our tests, crystals that were too anharmonic mostly came out at 0.4 to 0.9 times their measured conductivities, but CuI at 4 times. The force constants were fitted to the forces in 86 randomly displaced supercells, with Born charges found by perturbation theory with r²SCAN.", "By direction, the solution came to 0.83 W/(m K) along a, 0.59 along b and 0.81 along c.", "The heat capacity is 1.71 MJ/(m³ K). In displacements as large as classical thermal motion's, the cubic forces are 30% of the harmonic ones. The strongest bonds set that figure, which says little of a loosely held atom. Over all the modes, most of which carry little heat, the phonons' widths are on average 10.2% of their frequencies. Four-phonon collisions make 13% of the scattering of those that carry the heat.", "Half of the heat is carried by phonons below 30 cm⁻¹, and nine tenths below 60, in a spectrum that reaches 284 and whose widest gap runs from 217 to 257. Half is carried by free paths of over 14 nm, in modes that hold 0.39% of the heat capacity. Half is carried by phonons that are faster than 2.0 km/s, and half by those that live longer than 6.3 ps. These medians follow whichever modes still carry the heat, so more scattering can raise them.", "By frequency, 19% of the heat is carried below 20 cm⁻¹, and from there, in steps of 10 cm⁻¹, the shares are 30, 21, 13, 7, 3, 2 and 1%, with 5% above 90. By branch, counted from the lowest at each wavevector, the first 6 carry 23, 32, 27, 4, 4 and 0%, and the other 42 together 9%.", "These are the 8 modes with the largest shares of the heat on this mesh of 450 wavevectors, each with its number of equivalent wavevectors, its frequency, speed and lifetime, and their joint share: branch 3 at q = (0, 0, 1/9), ×2, 24 cm⁻¹, 4.2 km/s, 23 ps, 6.4%; branch 2 at q = (1/5, 1/5, 1/9), ×8, 24 cm⁻¹, 2.2 km/s, 13 ps, 3.3%; branch 2 at q = (1/5, 0, 1/9), ×4, 20 cm⁻¹, 2.3 km/s, 19 ps, 2.9%; branch 2 at q = (0, 1/5, 1/9), ×4, 20 cm⁻¹, 2.2 km/s, 20 ps, 2.9%; branch 3 at q = (1/5, 0, 1/9), ×4, 34 cm⁻¹, 3.9 km/s, 6.3 ps, 2.8%; branch 3 at q = (1/5, 1/5, 1/9), ×8, 39 cm⁻¹, 3.5 km/s, 4.2 ps, 2.7%; branch 2 at q = (1/5, 0, 0), ×2, 14 cm⁻¹, 2.2 km/s, 30 ps, 2.7%; branch 2 at q = (0, 0, 1/9), ×2, 13 cm⁻¹, 2.2 km/s, 34 ps, 2.6%. The modes nearest Γ also stand for the longer waves that the mesh misses, so their shares, and those of the lowest frequencies, depend on the mesh.", "It would be 11% higher without four-phonon scattering, the same with one isotope of each element, and the same by relaxation times. Tunnelling between modes gives 31% of it, or 0.23 W/(m K), which is left out of the shares of the heat above. Our own correction for the longest sound waves, which phono3py's mesh samples poorly, gives 12% of the conductivity. In grains of 100 nm, whose walls scatter every phonon, it is 0.64 W/(m K), or 86% as much. That includes 0.23 W/(m K) of tunnelling, which was calculated again with the walls' scattering added to the modes' widths. Of the heat in those grains, tunnelling aside, half is carried below 34 cm⁻¹ and nine tenths below 68, and the lowest three branches carry 79%. With tunnelling, the conductivity within such a grain is 0.74 W/(m K) along a, 0.52 along b and 0.66 along c. Tunnelling isn't calculated again for the mean values without four-phonon scattering and with one isotope of each element, but is held at 0.23 W/(m K).", "By the fitted force constants, the lowest optical mode at Γ is 53 cm⁻¹, moving the atoms mostly along b, with 54% of its kinetic energy on Se (20% on Se3 and 18% on Se2), 25% on Cu and 20% on Ge; and the lowest mode of the waves that double the cell, at q = (1/2, 0, 0), is 31 cm⁻¹, moving the atoms mostly along b, with 51% of its kinetic energy on Se (27% on Se3 and 12% on Se1), 23% on Cu, 15% on Sr and 11% on Ge. Under 40 cm⁻¹ the fit can be off by tens of cm⁻¹, and can hide a weak instability. A mode can be low because its atoms are heavy, so these shares needn't show which atom is held most loosely.", "At 600 K its phonons are strongly damped. Heat then also shifts their frequencies, which is left out, and can change the value by a third or more.", "A separate calculation of its harmonic spectrum, by frozen waves, found no imaginary mode at its own wavevectors."]}, "run_times": {"this_property": ["Drawing of randomly displaced supercells: 1 s on 4 vCPUs (AMD EPYC).", "r²SCAN single point, 60 runs: from 12 s (48 atoms, 6 k-points) to 2.9 min (80 atoms, 6 k-points) on 16 vCPUs, summing to 30 min.", "r²SCAN single point, 24 runs: from 37 s (48 atoms, 2×2×2 k-mesh) to 3.0 min (48 atoms, 6 k-points) on 4 vCPUs, summing to 29 min.", "r²SCAN single point, 6 runs (80 atoms, 6 k-points): 3 to 4 s each on one H100 GPU, summing to 21 s.", "r²SCAN DFPT permittivity and Born charges with their ground state (16 atoms, 75 k-points, 320-point k-mesh for the density and further k-points of its own for the field's response): 3.0 min on 16 vCPUs (AMD EPYC).", "phono3py and FourPhonon, phonon Boltzmann transport with three-phonon scattering and randomly sampled four-phonon processes, after a fit of force constants to given forces (16 atoms, 450 three-phonon q-points): 5.0 min on 16 vCPUs (AMD EPYC).", "Together these used 12 vCPU-hours and 21 s of an H100."]}}